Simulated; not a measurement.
{"formula": "SnTe", "space_group": "Fm-3m", "property": "the gap and the moments in a hybrid functional", "method": {"name": "a hybrid functional, starting from the crystal as relaxed in r²SCAN", "program": "dft", "settings": {"hybrid": "r2SCANh"}, "run_in": "r²SCANh", "as_run": ["The DFT code calculated the crystal as relaxed in r²SCAN, with no atom moved, in r²SCANh, which has 10% exact exchange at every range, with the rest of exchange and correlation from r²SCAN."], "in_general": "Bands and any moments are made self-consistent in the hybrid from the ground state's magnetic order, with atoms held and without spin–orbit coupling. The less a crystal screens, the more exact exchange it needs. In our tests against 125 nonmagnetic solids' measured gaps, HSE06 was mostly nearer where PBE0 gave under 5 eV, which averaged 0.5 too wide. PBE0 was nearer above. Beyond 6.5 eV both fell short. The DFT code gives the levels and the moments, and our own scripts find the band edges among them.", "caveats": ["Spin–orbit coupling, which is left out, may narrow or close this gap. In our tests on 257 tellurides, pooled over methods from PBE and r²SCAN to hybrids and G₀W₀, it took 0.2 eV off the gap in the median, and up to 0.6."]}, "notes": ["The DFT code calculated the crystal as relaxed in r²SCAN, with no atom moved, in r²SCANh, which has 10% exact exchange at every range, with the rest of exchange and correlation from r²SCAN."], "values": {"band_gap_by_r²SCANh_in_eV": 0.4}, "structure": {"cell": {"a": 6.37}, "sites": [["Sn", "4a", 0, 0, 0], ["Te", "4b", 0.5, 0.5, 0.5]], "relaxed_in": "r²SCAN", "starting_structure": "a measured one from the Crystallography Open Database"}, "notes_on_the_results": {"notes": ["Band gap (r²SCANh): 0.40 eV, direct, at L. Spin–orbit coupling, which is left out, may narrow or close this gap. In our tests on 257 tellurides, pooled over methods from PBE and r²SCAN to hybrids and G₀W₀, it took 0.2 eV off the gap in the median, and up to 0.6. r²SCAN's own gap is 0.13 eV, and direct."]}, "run_times": {"this_calculation": ["r²SCANh single point (2 atoms, 6×6×6 k-mesh): 21 s on 16 vCPUs (Intel Xeon).", "r²SCANh single point with band energies, 4 runs (2 atoms, 6×6×6 k-mesh): from 6 s (bands at 2 k-points) to 16 s (bands at 3 k-points) on 16 vCPUs (Intel Xeon), summing to 46 s.", "Together these used 18 vCPU-minutes."]}}